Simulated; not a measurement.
{"formula": "BaIrO3", "space_group": "Pm-3m", "property": "relaxed structure and ground state", "method": {"name": "r²SCAN+rVV10", "program": "dft", "spin_orbit_shift_from": {"band gap": "r²SCAN+rVV10+SOC", "formation energy": "r²SCAN+rVV10+SOC"}, "in_general": "The crystal is relaxed with density functional theory in a plane-wave PAW code, using r²SCAN+rVV10, with spin. That is r²SCAN, a meta-GGA functional, with the nonlocal rVV10 term for dispersion forces. DFT starts from a learned potential's guess (PET-MAD or PET-OMat) where that lies near the starting structure, and from the starting structure too where the guess goes far. A few collinear magnetic orders are tried wherever a moment survives, and the relaxation keeps the starting symmetry unless such an order lowers it. All this is at 0 K, for perfectly ordered crystals, without zero-point energy, spin–orbit coupling or a Hubbard U.", "caveats": ["The ground state's runs didn't search the filling of the open d or f shell, so a state of lower energy, perhaps with a gap, may have been missed."]}, "values": {"volume_Å3_per_atom": 12.92, "density_g_per_cm3": 9.71, "formation_energy_eV_per_atom": -1.778, "cohesive_energy_eV_per_atom": 5.45, "band_gap_eV": 0.0, "formation_energy_with_spin_orbit_eV_per_atom": -1.818, "band_gap_with_spin_orbit_eV": 0.0, "magnetic_order": "antiferromagnetic", "net_spin_moment_μB_per_formula_unit": 0.0, "largest_atomic_spin_moment_μB": 0.25}, "structure": {"cell": {"a": 4.012}, "sites": [["Ba", "1a", 0, 0, 0], ["Ir", "1b", 0.5, 0.5, 0.5], ["O", "3c", 0, 0.5, 0.5]], "relaxed_in": "r²SCAN+rVV10", "starting_structure": "a calculated one from the Materials Project", "before_relaxation": {"space_group": "Pm-3m", "cell": {"a": 4.077}, "sites": [["Ba", "1a", 0, 0, 0], ["Ir", "1b", 0.5, 0.5, 0.5], ["O", "3c", 0, 0.5, 0.5]]}}, "notes_on_the_results": {"notes": ["Relaxed BaIrO₃: space group Pm-3m, 5 atoms in the primitive cell, 12.92 Å³ per atom, 9.71 g/cm³", "Neighbours: Ba has 12 O at 2.84 Å [BaO₁₂ cuboctahedron]. Ir has 6 O at 2.01 Å [IrO₆ octahedron]. O has 2 Ir at 2.01 Å (180° apart) and 4 Ba at 2.84 Å. The shortest Ba–Ir distance is 3.47 Å.", "Formation energy: −1.778 eV per atom, from bcc Ba (space group Im-3m), fcc Ir (space group Fm-3m) and O₂ molecules.", "Magnetism: undecided, since the lowest states are too close to rank with confidence. The results here are for one of them, which is antiferromagnetic, with no net moment. Spins are opposed in 1/3 of the Ir–Ir pairs at 4.01 Å and in 2/3 at 5.67 Å. The spins form alternating (100) layers, 4.0 Å apart. The pairs that O bridges at over 140° are Ir–O–Ir at 4.01 Å (180°), 1/3 opposed. The moments within atomic spheres, whose radii are about 0.4 of each atom's shortest bond and so grow with it, are Ir ±0.25; O ±0.08 and 0.00 μB.", "This is the lowest state found from nine collinear starts. With each relaxed and with the full k-points, this state lies 3.1 meV per Ir below the state without moments.", "This order strains the crystal by up to 0.3%, which is averaged out in the structure above.", "Band gap (r²SCAN+rVV10): none, so it is a metal. The density of states at the Fermi level, averaged over about 0.1 eV, is 0.61 per eV per atom.", "In r²SCAN+rVV10 it is a metal with spin–orbit coupling and without it. The coupling lowers the density of states at the Fermi level by 0.03 per eV per atom, to 0.58.", "Spin moments in μB with the coupling (and without it, on the same k-mesh), started from the ground state's own along c: Ir 0.00 (0.37). Orbital moments aren't counted.", "In r²SCAN+rVV10 the coupling lowers the formation energy by 0.040 eV per atom, to −1.818."]}, "run_times": {"this_calculation": ["The learned potential PET-MAD, first guess at the structure, which DFT may not use (5 atoms): 11 s on 4 vCPUs (AMD EPYC).", "r²SCAN+rVV10 single point, 28 runs: from 4 s (5 atoms, 7×7×7 k-mesh, light settings) to 16 s (5 atoms, 12×12×12 k-mesh, spin-polarised) on 4 vCPUs, summing to 3.6 min.", "r²SCAN+rVV10 single point (10 atoms, 864 k-points, spin-polarised): 22 s on 16 vCPUs (Intel Xeon).", "r²SCAN+rVV10 relaxation (5 atoms, 9×9×9 k-mesh, spin-polarised, 4 steps): 15 s on 4 vCPUs (Intel Xeon).", "r²SCAN+rVV10 relaxation, 2 runs (10 atoms, spin-polarised): 7 s (294 k-points, 5 steps) and 12 s (864 k-points, 4 steps) on 16 vCPUs (AMD EPYC).", "r²SCAN+rVV10 single point with band energies (10 atoms, 864 k-points, bands at 160 k-points, spin-polarised): 20 s on 16 vCPUs (Intel Xeon).", "r²SCAN+rVV10 single point with density of states (10 atoms, 144 k-points, 1,152-point k-mesh for the density of states, spin-polarised): 21 s on 16 vCPUs (Intel Xeon).", "r²SCAN+rVV10+SOC single point with density of states (10 atoms, 144 k-points, 1,152-point k-mesh for the density of states): 68 s on 16 vCPUs (AMD EPYC).", "Together these used 56 vCPU-minutes."]}}